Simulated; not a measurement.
{"formula": "CaZrO3", "space_group": "P4/mbm", "property": "relaxed structure and formation energy", "method": {"name": "r²SCAN", "program": "dft", "known_error": "On oxides and halides in our tests, it missed measured formation enthalpies by 0.07 eV per atom and volumes by 1% on average. Its competing phases and elements may have used any of our builds. Put on one zero, their energies agreed within 0.13 meV per atom in nine of ten, but about one magnetic run in fifty ended in another state."}, "notes": ["A learned potential took the relaxation's first steps, and DFT finished it. No distortion of lower symmetry was looked for, except any that an order of spins or orbitals brings, so the crystal may be unstable against one.", "The hull is built from a list of measured and predicted phases of these elements, in the same method. Most of those were relaxed by a learned potential and then loosely by DFT, which in a few left the potential's cell as it was.", "In our tests the cohesive energies of 22 transition metals missed by 0.4 eV per atom on average, and a compound carries its elements' errors in proportion.", "A label such as O1 counts that element's sites, in the structure's order.", "The formation energy is relative to fcc Ca, ω-Zr (lower in r²SCAN than its usual form) and O₂ molecules.", "The gap in r²SCAN is typically 20 to 30% too narrow, by our tests."], "structure": {"cell": {"a": 5.656, "c": 4.126}, "sites": [["Ca", "2c", 0, 0.5, 0.5], ["Zr", "2a", 0, 0, 0], ["O", "2b", 0, 0, 0.5], ["O", "4g", 0.1743, 0.6743, 0]], "relaxed_in": "r²SCAN", "before_relaxation": {"source": "a calculated one from the Alexandria database", "space_group": "P4/mbm", "cell": {"a": 5.722, "c": 4.17}, "sites": [["Ca", "2c", 0, 0.5, 0.5], ["Zr", "2a", 0, 0, 0], ["O", "2b", 0, 0, 0.5], ["O", "4g", 0.1732, 0.6732, 0]]}}, "values": {"formation_energy_eV_per_atom": -3.515, "energy_above_hull_meV_per_atom": 80, "cohesive_energy_eV_per_atom": 6.77, "band_gap_eV": 3.83, "gap_is_direct": true, "least_direct_gap_eV": 3.83, "density_g_per_cm3": 4.51, "volume_Å3_per_atom": 13.2, "magnetic_order": "none", "dimensions_of_bonding": 3, "is_polar": false, "nearest_neighbours_Å": {"Zr–O": 2.06, "Ca–O": 2.49}, "neighbours": {"Ca": "8 O (4 at 2.49 and 4 at 2.83 Å) [distorted CaO₈ cube; 4 more O at 3.32 Å]", "Zr": "6 O (2 at 2.06 and 4 at 2.09 Å) [ZrO₆ octahedron]", "O1": "2 Zr at 2.06 Å (180° apart) and 4 Ca at 2.83 Å", "O2": "2 Zr at 2.09 Å (146° apart) and 2 Ca at 2.49 Å"}, "shortest_distances_of_other_pairs_Å": {"Ca–Zr": 3.5, "Ca–Ca": 4.0, "Zr–Zr": 4.0}, "lowest_mixture_of_other_formulas": [{"formula": "Ca2ZrO4", "space_group": "Pbam", "share_of_atoms": 0.583, "formation_energy_eV_per_atom": -3.494, "structure_is_by_analogy": true}, {"formula": "Ca2Zr7O16", "space_group": "R-3", "share_of_atoms": 0.417, "formation_energy_eV_per_atom": -3.687, "structure_is_by_analogy": true}], "energy_above_that_mixture_meV_per_atom": 59}, "measured": ["Measured on CaZrO3 (perovskite type, Pnma): density 4.621 g/cm³ (X-ray cell volume).", "Measured on CaZrO3 (Pnma): formation enthalpy -1765.2 kJ/mol (298 K).", "Measured on CaZrO3 (Pnma): formation enthalpy -3.682 eV/atom (powder, 298.15 K, hydrofluoric acid solution calorimetry).", "Measured on CaZrO3 (perovskite, Pnma): formation enthalpy -1766.9 kJ/mol (298.15 K).", "Measured on CaZrO3 (Pm-3m): volume 12.99 Å³/atom (diffraction)."], "notes_on_the_results": {"notes": ["Through its 8 O, Ca shares edges with 6 Ca and 8 Zr, and corners with 4 Ca. Through its 6 O, Zr shares edges with 8 Ca, and corners with 6 Zr (Zr–O–Zr 146 to 180°).", "The crystal lies 80 meV per atom above another structure of this formula, a measured one (COD 1532747) in space group Pnma. That structure has a formation energy of −3.595 eV per atom and 12.9 Å³ per atom, and is listed with 20 atoms in its primitive cell. On its own mesh of k-points, that structure's gap is 4.6 eV in r²SCAN.", "No moments survive from a start with parallel spins.", "The band gap is direct, at Γ."]}, "run_times": {"relaxation_and_ground_state": ["The learned potential PET-MAD, first guess at the structure, which DFT may not use (10 atoms): 12 s on 4 vCPUs (AMD EPYC).", "r²SCAN single point, 2 runs (10 atoms): 5 s (72 k-points, spin-polarised) and 6 s (300 k-points) on 4 vCPUs (AMD EPYC).", "r²SCAN relaxation (10 atoms, 72 k-points, 4 steps): 6 s on 4 vCPUs (AMD EPYC).", "r²SCAN single point with band energies, 2 runs (10 atoms, 72 k-points): 5 s (bands at 6 k-points) and 8 s (bands at 54 k-points) on 4 vCPUs (AMD EPYC).", "Together these used 2.8 vCPU-minutes."]}}